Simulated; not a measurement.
{"formula": "WMoS4", "space_group": "P-3m1", "property": "band gap under pressure", "method": {"name": "r²SCAN+rVV10, from cells of slightly less and more volume with the shape and atoms relaxed, at 0 K", "program": "dft", "known_error": "In our tests of r²SCAN on nine mostly stiff crystals without moments, the gap's dE/d ln V was on average 1.0 eV from the measured one and its dE/dP 7 meV per GPa, though a soft crystal's error per GPa can be many times that."}, "notes": ["Its molecules, chains or layers are only weakly bound to one another, so the modulus, and any slope per GPa, is rough.", "The slopes leave out spin–orbit coupling, which can change them."], "caution": "Some of these results are doubtful; see the notes after them.", "values": {"gap_slope_with_pressure_meV_per_GPa": null, "gap_slope_with_log_volume_eV": null, "least_direct_gap_slope_with_log_volume_eV": -0.99, "hydrostatic_bulk_modulus_GPa": 40.8}, "structure": {"cell": {"a": 3.172, "c": 24.925}, "sites": [["W", "2d", "1/3", "2/3", 0.1253], ["Mo", "2d", "1/3", "2/3", 0.6247], ["S", "2d", "1/3", "2/3", 0.3128], ["S", "2d", "1/3", "2/3", 0.4377], ["S", "2d", "1/3", "2/3", 0.8121], ["S", "2d", "1/3", "2/3", 0.9374]], "relaxed_in": "r²SCAN+rVV10", "starting_structure": "a calculated one from the Alexandria database"}, "ground_state": {"method": "r²SCAN+rVV10", "program": "dft", "energy_above_hull_meV_per_atom": 0, "band_gap_eV": 0.98, "band_gap_with_spin_orbit_eV": 0.96, "magnetic_order": "none"}, "notes_on_the_results": {"notes": ["With 2% less and more volume (steps of 0.02 in ln V), and the shape and atoms relaxed, the pressure changes by +0.93 and −0.70 GPa, which is a bulk modulus of 40.8 GPa. Each 1% of volume changes a by 0.10% and c by 0.80%.", "The r²SCAN+rVV10 gap changes by −42 meV when squeezed and by +22 meV when stretched. Those make no single slope, as the bottom of the conduction bands moves to another k-point when squeezed. The squeezed side alone gives a dE/d ln V of 2.12 eV and the stretched side 1.11, and neither counts as a result.", "The least direct gap changes by +19 meV when squeezed and by −21 meV when stretched, so its dE/d ln V is −0.99 eV and its dE/dP is 24.2 meV per GPa.", "A slope of under 1 eV in the volume is within the method's error, so even its sign is unsure.", "The remaining notes are on the crystal's structure and ground state.", "The crystal's relaxation moved far from the starting structure.", "At its size, the gap in r²SCAN+rVV10 is typically 20 to 40% too narrow, by our tests, and can be under half the real one."]}, "run_times": {"this_property": ["r²SCAN+rVV10 relaxation in a fixed cell, 5 runs (12 atoms, 225 k-points): from 6 s (2 steps) to 9 s (3 steps) on 16 vCPUs (AMD EPYC), summing to 39 s.", "r²SCAN+rVV10 single point with band energies, 3 runs (12 atoms, 144 k-points, bands at 27 k-points): 10 s each on 4 vCPUs, summing to 30 s.", "Together these used 12 vCPU-minutes."]}}